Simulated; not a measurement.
{"formula": "Co3Ge", "space_group": "Fm-3m", "property": "magnetic moments under pressure", "method": {"name": "r²SCAN, from cells of slightly less and more volume with the shape and atoms relaxed, at 0 K", "program": "dft", "known_error": "In our tests of r²SCAN on three strongly magnetic metals, the net moment's fall with pressure was within 12% of the measured one in two of them, but three times too small in YFe₂, and in 29 crystals whose d ln m/d ln V was 1 or more, another meta-GGA found no magnetic order in half, and typically differed by a factor of two in the rest."}, "notes": ["The remaining notes are on the crystal's structure and ground state.", "r²SCAN puts the magnetic metals Cr, Fe and Co too low in energy beside many of their compounds, so one that has been made can seem unstable, most of all where that element is among its competing phases.", "r²SCAN can give a metal moments that are too large, or that the real one lacks, and can choose the wrong order."], "caution": "The crystal's structure or ground state is in some doubt; see the notes after the results.", "values": {"log_moment_slope_with_log_volume": 0.95, "hydrostatic_bulk_modulus_GPa": 198}, "structure": {"cell": {"a": 5.652}, "sites": [["Co", "4a", 0, 0, 0], ["Co", "8c", 0.25, 0.25, 0.25], ["Ge", "4b", 0.5, 0.5, 0.5]], "relaxed_in": "r²SCAN", "starting_structure": "a calculated one from the Alexandria database"}, "ground_state": {"method": "r²SCAN", "program": "dft", "energy_above_hull_meV_per_atom": 34, "magnetic_order": "ferromagnetic"}, "notes_on_the_results": {"notes": ["With 2% less and more volume (steps of 0.02 in ln V), and the shape and atoms relaxed, in the same magnetic order, the pressure changes by +4.16 and −3.78 GPa, which is a bulk modulus of 198 GPa.", "The integral of the spin density's size, which is 1.28 μB per atom, changes by −1.94% when squeezed and by +1.86% when stretched, so d ln m/d ln V is 0.95. The net moment changes by −0.087 and +0.082 μB per formula unit.", "The remaining notes are on the crystal's structure and ground state.", "The crystal's relaxation moved far from the starting structure.", "The crystal's relaxation began in space group I4/mmm with 4 atoms in the primitive cell, and ended within 0.03 Å of the higher symmetry of space group Fm-3m.", "Learned potentials relaxed some other structures of this formula and put them higher, and DFT didn't calculate them, so one may still be lower."]}, "run_times": {"this_property": ["r²SCAN relaxation in a fixed cell, 3 runs (4 atoms, 17×17×17 k-mesh, spin-polarised, 1 step): 7 to 8 s each on 16 vCPUs (AMD EPYC), summing to 22 s."]}}